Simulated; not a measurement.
{"formula": "Sm3Os4Ge13", "space_group": "Pm-3n", "property": "Bader charges", "method": {"name": "r²SCAN, with Bader's analysis of the density", "program": "our DFT code", "known_error": "In our tests on ten compounds of lanthanides with 4f in the core, our DFT code's charge on the lanthanide was 0.03 to 0.08 e higher than VASP's, and no other element's differed by more."}, "notes": ["Sites are numbered by element in the order of the structure's list, and are given only where an element's atoms differ by 0.05 e or more.", "A Bader charge is not an oxidation state: in a salt it's usually smaller, and in an alloy it also counts how the atoms share the space.", "Our own script averages the atoms' charges, and gives any maximum of the density on a bond between two like atoms of a non-metal or metalloid to those atoms.", "Electrons between the atoms, as in an electride, count as an atom's unless the density has a maximum there.", "The values leave out spin–orbit coupling.", "The remaining notes are on the crystal's structure and ground state.", "Sm is calculated as trivalent, with its 4f electrons held in the core, so their moment and levels are left out. Its PAW file is pslibrary's, regenerated with an added f projector that was set by agreement with VASP.", "The ground state's values with spin–orbit coupling are our DFT code's without it, plus the changes that VASP finds in r²SCAN, since our DFT code can't add it with our PAW files that hold 4f electrons in the core."], "values": {"mean_charges_e": {"Sm": 1.62, "Os": -0.96, "Ge": -0.08}, "charges_of_unlike_sites_e": {"Ge1": -0.22, "Ge2": -0.07}, "mean_basin_volumes_Å3": {"Sm": 17.8, "Os": 20.3, "Ge": 18.4}}, "structure": {"cell": {"a": 9.08}, "sites": [["Sm", "6c", 0.25, 0, 0.5], ["Os", "8e", 0.25, 0.25, 0.25], ["Ge", "2a", 0, 0, 0], ["Ge", "24k", 0, 0.1443, 0.2929]], "relaxed_in": "r²SCAN", "starting_structure": "a calculated one from the Materials Project"}, "ground_state": {"method": "r²SCAN", "program": "our DFT code", "energy_above_hull_meV_per_atom": 43, "magnetic_order_without_4f_moments": "none"}, "run_times": {"this_property": ["Our DFT code, r²SCAN single point with Bader charges (40 atoms, 128 k-points): 60 s on 16 vCPUs (Intel Xeon)."]}}